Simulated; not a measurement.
{"formula": "TeO2", "space_group": "P4_12_12", "property": "an insulator's quasiparticle gap, with spin–orbit coupling", "method": {"name": "G₀W₀ with spin–orbit coupling, starting from the crystal as relaxed in r²SCAN", "program": "dft", "run_in": "G₀W₀ with spin–orbit coupling", "as_run": ["G₀W₀ from r²SCAN, by the DFT code, on the structure that r²SCAN relaxed in the DFT code, with the screening's full dependence on frequency and without phonons. Each band edge is then moved as spin–orbit coupling moves it in r²SCAN."], "by_quantity": ["band gap, least direct gap: G₀W₀ from r²SCAN, plus r²SCAN's shift by spin–orbit coupling"], "in_general": "One step of many-body perturbation theory corrects the band edges, usually r²SCAN's. With elements beyond Ni, each then moves as spin–orbit coupling moves it in r²SCAN. Excitons and phonons are left out. On 23 heavy-atom crystals it missed measured gaps by 0.2 eV on average and 0.9 at worst, mostly too wide. Beyond those, CsF's was 0.8 too narrow. Copper's filled d levels make gaps about 1 eV too narrow, probably partly because our basis is incomplete. The DFT code calculates the quasiparticle levels, and r²SCAN's with and without the coupling. Our own scripts extrapolate the first in plane waves and k-points, interpolate them onto the crystal's denser bands, and add the coupling's effect.", "caveats": ["No parameter was fitted to measurement, but r²SCAN is G₀W₀'s usual start here because it came nearest to measured gaps in tests, which may have included this crystal."]}, "notes": ["G₀W₀ from r²SCAN, by the DFT code, on the structure that r²SCAN relaxed in the DFT code, with the screening's full dependence on frequency and without phonons. Each band edge is then moved as spin–orbit coupling moves it in r²SCAN."], "caution": "Some of these results are doubtful; see the notes after them.", "structure": {"cell": {"a": 4.845, "c": 7.7}, "sites": [["Te", "4a", 0.0299, 0.0299, 0], ["O", "8b", 0.1392, 0.2618, 0.1841]], "relaxed_in": "r²SCAN", "starting_structure": "a measured one from the Crystallography Open Database"}, "values": {"band_gap_by_G₀W₀_plus_r²SCAN's_shift_by_spin–orbit_coupling_in_eV": 4.5, "least_direct_gap_by_G₀W₀_plus_r²SCAN's_shift_by_spin–orbit_coupling_in_eV": 4.57, "excess_of_the_least_direct_gap_over_the_band_gap_by_G₀W₀_plus_r²SCAN's_shift_by_spin–orbit_coupling_in_eV": 0.07}, "notes_on_the_results": {"notes": ["Band gap in G₀W₀, with spin–orbit coupling: 4.50 eV, indirect, from a point near k = (0.34, 0, 0) to a point near k = (0.25, 0.25, 0). The least direct gap is 4.57 eV, at a point near k = (0.24, 0.24, 0). Here k is in the reciprocal axes of the conventional cell. Without the coupling the band gap is 4.59 eV. The steps and the error that follow are of that gap.", "In r²SCAN, G₀W₀'s two edge states lie 3.43 eV apart. With bare exact exchange in place of r²SCAN's exchange and correlation they would lie 10.9 eV apart, so screening takes back 6.3 eV. The quasiparticles' weights Z are 0.77 at the top and 0.81 at the bottom.", "Convergence: 32 k-points, with the screening and the empty bands cut off at 100 eV, give an unconverged 4.30 eV. Extrapolating the mesh, from 16 and 32 points, changes that by +0.01 eV. Extrapolating the basis, by runs with harder PAW files and cutoffs of up to 260 eV on a coarser mesh, and by a remainder that is fitted to higher cutoffs in small cells, changes it by +0.28 eV. An edge lies between the mesh's points, where the correction is interpolated. The numerical error is about ±0.08 eV, mostly from the basis."], "on_the_method": {"caveats": ["An edge lies between the mesh's points, where the correction is interpolated. The numerical error is about ±0.08 eV, mostly from the basis."], "uncertainty_of_the_calculation": {"band gap": "0.08 eV"}}}, "run_times": {"this_calculation": ["G₀W₀@r²SCAN quasiparticle energies with their ground state, 6 runs (12 atoms): from 18 s (4 k-points, 466 bands, 100 eV screening cutoff) to 13 min (4 k-points, 1,777 bands, 260 eV screening cutoff) on 4 vCPUs, summing to 27 min.", "r²SCAN single point with band energies, 2 runs (12 atoms, 75 k-points): 4 s (bands at 5 k-points) and 5 s (bands at 4 k-points) on 4 vCPUs (AMD EPYC).", "r²SCAN+SOC single point with band energies (12 atoms, 75 k-points, with a search for the band edges over many further k-points): 2.2 min on 16 vCPUs (AMD EPYC).", "Together these used 2.4 vCPU-hours."]}}